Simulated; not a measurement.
{"conductor": "Mo (bcc)", "boundary": "Σ3 (110) twist boundary", "disorientation_deg": 60.0, "guest": "W", "series": ["The resistance that guests add to the Σ3 (110) twist boundary of Mo (bcc)", "The resistance that W adds to conductors' grain boundaries"], "method": "Landauer transmission at zero bias between two semi-infinite perfect crystals, from plane-wave PAW DFT in our DFT code, in r²SCAN, PBEsol and LAK (the meta-GGA of Lebeda, Aschebrock and Kümmel), all on one structure. The junction's potential comes from a slab of 69 atoms, with about 15 Å or more of each crystal, k-points that span 38 Å or more, a Gaussian smearing of 0.1 eV and no search for lower electronic states. Each crystal's potential comes from a bulk run of its own. The plane waves fade out smoothly around 450 eV in r²SCAN, 330 eV in PBEsol and 570 eV in LAK. The conductance per area, G, is averaged over the electrons' energies at 300 K, with the atoms at rest, and is summed over 1,740 inequivalent k-points in r²SCAN, which the program refined. With G₁ and G₂ the perfect crystals' ballistic conductances, the specific resistance is 1/G − (1/G₁ + 1/G₂)/2, a formula that takes the arriving electrons' directions to be randomised. 1 fΩ m² is 10⁻¹⁵ Ω m². Those sizes and methods are of the cell with 4.75 guests per nm². The clean boundary has the same cutoffs, in its own repeat.", "structure_found_by": "The clean boundary is flat, ordered and at 0 K. 2,604 trials on interatomic potentials, ranked by the learned potential PET-MAD, proposed its forms. r²SCAN relaxed the best in a periodic bicrystal, whose boundaries are about 15 Å apart, and this is the lowest that ended soundly, or the simplest that ties with it. It was then set between two perfect crystals at r²SCAN's lattice, which were held at the offset of that bicrystal's grains, and r²SCAN relaxed the 20 Å between them again, in a slab with about 7 Å or more of each. At 1.19 guests per nm², a learned potential proposed the guest's sites, r²SCAN relaxed 12 of them, and the lowest sound one was taken. Each denser cell starts from that site in a smaller repeat, with no new search, so it needn't be the lowest form at its coverage, and whether it would form wasn't calculated. Every cell was relaxed as a bicrystal with guests at one of its two boundaries, whose grains could part and slide, and then between perfect crystals as the clean one was. The guests are an ordered array, and not a random one. The dilute guest had no moment over 0.1 μB, so no cell has spin.", "tests": "On 15 ordered grain boundaries in 11 conductors, 25 Å of each crystal in the slab changed the resistance by at most 0.5%. Relaxing a region about 10 Å thicker around each of those boundaries changed its resistance by at most 2%. As a second code, SIESTA with TBtrans repeated 200 of our smaller ordered boundaries in PBEsol, on the same structures and by the same formula. Of those, 95 had a guest, and 183 were drawn at random. It gave no result on 2 more. Our DFT code's whole resistance differed from SIESTA's by a median 1.3%, and by at most 20%. In seven null tests, in which the guest was the host's own atom in a shaken supercell, the resistance came within 1.5% of the clean boundary's, and our margin for a real change is twice that. Without the refined run, what the guests add in the main method moved by a median 0.2% of the clean boundary's resistance, and by at most 3%, in 51 cells of 19 cases. A null test at copper's coherent twin was then 3.6% off, so without that run the margin is 7% at a boundary that reflects under a tenth.", "lab_check": "We found no usable measurement of what a known amount of an impurity adds to a boundary's resistance. On elemental metals' clean boundaries this method missed its lab check, as in earlier studies, since real polycrystals resisted up to several times as much.", "the_dilute_site": {"about": "In r²SCAN, PBEsol and RPBE, on r²SCAN's structures, scaled to each method's lattice, at a fixed length and at 0 K. A negative energy favours the boundary over the guest's lowest site in the bulk. In 20 tests, twice the area moved such an energy by about 0.04 eV on average (3 to 6% of the mean size), and by 0.2 eV at most. The lab check above isn't of these energies.", "sort": "in place of Mo", "distance_from_the_boundary's_plane_A": 3.38, "segregation_energy_eV": {"r²SCAN": 0.01, "PBEsol": 0.01, "RPBE": 0.01}}, "by_coverage": [{"guests_per_nm2": 1.19, "guests'_spacing_along_their_rows_and_between_those_A": [9.5, 8.9], "doubts": ["Some of these results are doubtful; see the notes after them."], "results": {"r²SCAN": {"specific_resistance_fOhm_m2": 0.768, "conductance_per_fOhm_m2": 0.6128, "perfect_crystal's_ballistic_conductance_per_fOhm_m2": 1.16, "percent_of_channels_reflected": 47.0, "percent_that_must_reflect_for_want_of_a_channel_at_the_same_wavevector_of_this_cell": 7.0, "program's_estimate_of_the_k_sum's_error_in_the_conductance_percent": 0.7}, "PBEsol": {"specific_resistance_fOhm_m2": 0.741, "conductance_per_fOhm_m2": 0.6345, "perfect_crystal's_ballistic_conductance_per_fOhm_m2": 1.2, "percent_of_channels_reflected": 47.0, "percent_that_must_reflect_for_want_of_a_channel_at_the_same_wavevector_of_this_cell": 6.0, "program's_estimate_of_the_k_sum's_error_in_the_conductance_percent": 0.7}, "LAK": {"specific_resistance_fOhm_m2": 0.804, "conductance_per_fOhm_m2": 0.5873, "perfect_crystal's_ballistic_conductance_per_fOhm_m2": 1.11, "percent_of_channels_reflected": 47.2, "percent_that_must_reflect_for_want_of_a_channel_at_the_same_wavevector_of_this_cell": 7.0, "program's_estimate_of_the_k_sum's_error_in_the_conductance_percent": 0.7}}, "clean_boundary's_specific_resistance_fOhm_m2": {"r²SCAN": 0.76, "PBEsol": 0.741, "LAK": 0.792}, "added_resistance_fOhm_m2": {"r²SCAN": 0.008, "PBEsol": 0.0, "LAK": 0.012}, "added_as_percent_of_the_clean": {"r²SCAN": 1, "PBEsol": 0, "LAK": 2}, "agreement": "The change is within our margin of 3% in every method.", "in_r²SCAN": {"guest's_neighbours_within_1.25_times_its_shortest_bonds_A": {"Mo": [2.71, 2.71, 2.72, 2.72, 2.73, 2.73, 2.73, 2.73, 3.12, 3.12, 3.14, 3.14, 3.15, 3.15]}, "widening_over_the_clean_boundary_A": 0.0, "grains'_slide_from_the_start_A": 0.04, "largest_change_in_a_distance_under_3.5_A_from_the_start_A": 0.01, "guest's_Bader_charge_e": -0.14}, "notes_on_the_results": {"doubts": ["In r²SCAN and PBEsol and LAK this cell or the clean one lacks the second, refined self-consistent run, so their difference is less sure."]}}, {"guests_per_nm2": 2.37, "guests'_spacing_along_their_rows_and_between_those_A": [5.5, 7.7], "doubts": ["Some of these results are doubtful; see the notes after them."], "results": {"r²SCAN": {"specific_resistance_fOhm_m2": 0.766, "conductance_per_fOhm_m2": 0.6135, "perfect_crystal's_ballistic_conductance_per_fOhm_m2": 1.16, "percent_of_channels_reflected": 47.0, "percent_that_must_reflect_for_want_of_a_channel_at_the_same_wavevector_of_this_cell": 8.0, "program's_estimate_of_the_k_sum's_error_in_the_conductance_percent": 0.7}, "PBEsol": {"specific_resistance_fOhm_m2": 0.746, "conductance_per_fOhm_m2": 0.6327, "perfect_crystal's_ballistic_conductance_per_fOhm_m2": 1.2, "percent_of_channels_reflected": 47.2, "percent_that_must_reflect_for_want_of_a_channel_at_the_same_wavevector_of_this_cell": 8.0, "program's_estimate_of_the_k_sum's_error_in_the_conductance_percent": 0.7}, "LAK": {"specific_resistance_fOhm_m2": 0.8, "conductance_per_fOhm_m2": 0.5886, "perfect_crystal's_ballistic_conductance_per_fOhm_m2": 1.11, "percent_of_channels_reflected": 47.1, "percent_that_must_reflect_for_want_of_a_channel_at_the_same_wavevector_of_this_cell": 9.0, "program's_estimate_of_the_k_sum's_error_in_the_conductance_percent": 0.7}}, "clean_boundary's_specific_resistance_fOhm_m2": {"r²SCAN": 0.76, "PBEsol": 0.741, "LAK": 0.792}, "added_resistance_fOhm_m2": {"r²SCAN": 0.006, "PBEsol": 0.005, "LAK": 0.009}, "added_as_percent_of_the_clean": {"r²SCAN": 1, "PBEsol": 1, "LAK": 1}, "agreement": "The change is within our margin of 3% in every method.", "in_r²SCAN": {"guest's_neighbours_within_1.25_times_its_shortest_bonds_A": {"Mo": [2.71, 2.72, 2.72, 2.72, 2.73, 2.73, 2.73, 2.73, 3.12, 3.13, 3.14, 3.14, 3.15, 3.15]}, "widening_over_the_clean_boundary_A": 0.0, "grains'_slide_from_the_start_A": 0.01, "largest_change_in_a_distance_under_3.5_A_from_the_start_A": 0.04, "guest's_Bader_charge_e": -0.14}, "notes_on_the_results": {"doubts": ["In r²SCAN and PBEsol and LAK this cell or the clean one lacks the second, refined self-consistent run, so their difference is less sure."]}}, {"guests_per_nm2": 4.75, "guests'_spacing_along_their_rows_and_between_those_A": [2.7, 7.7], "doubts": ["Some of these results are doubtful; see the notes after them."], "results": {"r²SCAN": {"specific_resistance_fOhm_m2": 0.775, "conductance_per_fOhm_m2": 0.61, "perfect_crystal's_ballistic_conductance_per_fOhm_m2": 1.16, "percent_of_channels_reflected": 47.3, "percent_that_must_reflect_for_want_of_a_channel_at_the_same_wavevector_of_this_cell": 11.0, "program's_estimate_of_the_k_sum's_error_in_the_conductance_percent": 0.6}, "PBEsol": {"specific_resistance_fOhm_m2": 0.754, "conductance_per_fOhm_m2": 0.6292, "perfect_crystal's_ballistic_conductance_per_fOhm_m2": 1.2, "percent_of_channels_reflected": 47.5, "percent_that_must_reflect_for_want_of_a_channel_at_the_same_wavevector_of_this_cell": 11.0, "program's_estimate_of_the_k_sum's_error_in_the_conductance_percent": 0.6}, "LAK": {"specific_resistance_fOhm_m2": 0.815, "conductance_per_fOhm_m2": 0.5837, "perfect_crystal's_ballistic_conductance_per_fOhm_m2": 1.11, "percent_of_channels_reflected": 47.6, "percent_that_must_reflect_for_want_of_a_channel_at_the_same_wavevector_of_this_cell": 11.0, "program's_estimate_of_the_k_sum's_error_in_the_conductance_percent": 0.7}}, "clean_boundary's_specific_resistance_fOhm_m2": {"r²SCAN": 0.76, "PBEsol": 0.741, "LAK": 0.792}, "added_resistance_fOhm_m2": {"r²SCAN": 0.015, "PBEsol": 0.013, "LAK": 0.023}, "added_as_percent_of_the_clean": {"r²SCAN": 2, "PBEsol": 2, "LAK": 3}, "agreement": "The change is within our margin of 3% in every method.", "in_r²SCAN": {"guest's_neighbours_within_1.25_times_its_shortest_bonds_A": {"Mo": [2.72, 2.72, 2.72, 2.72, 2.73, 2.73, 3.13, 3.13, 3.14, 3.14, 3.15, 3.15], "W": [2.73, 2.73]}, "widening_over_the_clean_boundary_A": 0.01, "grains'_slide_from_the_start_A": 0.03, "largest_change_in_a_distance_under_3.5_A_from_the_start_A": 0.03, "guest's_Bader_charge_e": -0.12}, "notes_on_the_results": {"doubts": ["In r²SCAN and PBEsol and LAK this cell or the clean one lacks the second, refined self-consistent run, so their difference is less sure."]}}], "the_boundary": {"about": "In r²SCAN, for the clean boundary in the periodic bicrystal. A bond joins atoms within 3.8 Å. An atom is disturbed if its neighbours lie, as a root mean square, over a tenth of the shortest bond from their places in either grain.", "lattice_constants_A": [3.151, 3.151, 3.151], "energy_J_m2": 0.673, "excess_volume_A3_per_A2": 0.07, "repeat's_area_A2": 21.1, "the_boundary's_plane_is": "no mirror or glide plane", "disturbed_atoms_per_nm2": 28.5, "net_bonds_missing_per_nm2": 0.0, "shortest_distances_A": {"bicrystal": {"Mo–Mo": 2.7}, "bulk": {"Mo–Mo": 2.73}}}, "structure_at_4.75_guests_per_nm2": {"guest's_place_among_the_atoms_between_counted_from_0": 9, "repeat_in_the_plane_A": [[7.7178, 0.0, 0.0], [0.0, 2.7287, 0.0]], "lower_crystal": {"fills_the_heights_below_A": 3.386, "vectors_A": [[0.0, -2.7287, 0.0], [2.5726, 0.9096, 0.0], [-1.2863, 0.9096, 2.2279]], "atoms_A": [["Mo", 5.134, 0.464, 6.728]]}, "atoms_between_A": [["Mo", 6.419, 2.283, 4.501], ["Mo", 1.274, 0.463, 4.501], ["Mo", 3.846, 1.373, 4.503], ["Mo", 7.704, 1.373, 6.726], ["Mo", 5.13, 0.464, 6.727], ["Mo", 2.561, 2.281, 6.728], ["Mo", 1.274, 0.457, 8.956], ["Mo", 6.414, 2.287, 8.957], ["Mo", 3.843, 1.372, 8.962], ["W", 7.701, 1.372, 11.173], ["Mo", 2.558, 2.284, 11.186], ["Mo", 5.125, 0.456, 11.185], ["Mo", 6.419, 2.296, 13.384], ["Mo", 1.261, 0.449, 13.387], ["Mo", 3.84, 1.361, 13.453], ["Mo", 7.693, 1.336, 15.683], ["Mo", 5.112, 2.247, 15.75], ["Mo", 2.557, 0.401, 15.753], ["Mo", 6.404, 0.412, 17.947], ["Mo", 1.256, 2.238, 17.947], ["Mo", 3.831, 1.323, 17.961], ["Mo", 7.686, 1.323, 20.165], ["Mo", 2.539, 0.41, 20.172], ["Mo", 5.116, 2.235, 20.173], ["Mo", 1.25, 2.23, 22.403], ["Mo", 3.824, 1.321, 22.402], ["Mo", 6.398, 0.411, 22.402]], "upper_crystal": {"fills_the_heights_above_A": 23.516, "vectors_A": [[2.5726, -0.9096, 0.0], [0.0, 2.7287, 0.0], [-1.2863, -0.9096, 2.2279]], "atoms_A": [["Mo", 1.249, -0.5, 22.402]]}}, "notes_on_the_results": {"doubts": ["In r²SCAN the guest hardly binds to this boundary, if at all, so it wouldn't gather there. Its site lies 3.4 Å from the plane, inside a grain."]}, "run_times": ["r²SCAN relaxation between two leads, in our DFT code, 2 runs (45 atoms): 91 to 222 s each on 16 vCPUs (AMD EPYC, Intel Xeon Platinum 8259CL).", "r²SCAN relaxation of a bicrystal and its third vector, in our DFT code, 2 runs (78 to 156 atoms): 11 to 15 s each on one H100.", "r²SCAN relaxation of a bicrystal and its third vector, in our DFT code, 2 runs (78 to 156 atoms): 87 to 231 s each on 32 vCPUs (AMD EPYC 9755).", "r²SCAN relaxation between two leads, in our DFT code, 2 runs (90 to 180 atoms): 12 to 24 s each on one H100.", "r²SCAN transmission in our DFT code, 2 runs (138 to 276 atoms): 207 to 673 s each on one H100.", "PBEsol transmission in our DFT code, 2 runs (138 to 276 atoms): 213 to 524 s each on one H100.", "LAK transmission in our DFT code, 2 runs (138 to 276 atoms): 292 to 836 s each on one H100.", "r²SCAN transmission in our DFT code, 2 runs (69 atoms): 1,673 to 2,559 s each on 16 vCPUs (AMD EPYC, Intel Xeon 6975P-C).", "PBEsol transmission in our DFT code, 2 runs (69 atoms): 2,676 to 5,835 s each on 16 vCPUs (Intel Xeon).", "LAK transmission in our DFT code, 2 runs (69 atoms): 3,493 to 3,972 s each on 16 vCPUs (AMD EPYC 9755, Intel Xeon).", "r²SCAN relaxation of a bicrystal and its third vector, in our DFT code, 2 runs (39 atoms): 41 to 197 s each on 16 vCPUs (Intel Xeon)."]}